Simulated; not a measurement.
{"formula": "CaGaI3", "space_group": "C2/m", "property": "relaxed structure and formation energy", "method": {"name": "r²SCAN+rVV10", "program": "our DFT code"}, "notes": ["A learned potential took the relaxation's first steps, and DFT finished it. No distortion of lower symmetry was looked for, except any that an order of spins or orbitals brings, so the crystal may be unstable against one.", "The values with spin–orbit coupling rest on a further run, with no atom moved. All the others leave it out. In our tests on six compounds, our DFT code and VASP differed by 0.01 eV per atom on average in the coupling's effect on the formation energy.", "The hull is built from a list of measured and predicted phases of these elements, in the same method. Most of those were relaxed by a learned potential and then loosely by DFT, which in a few left the potential's cell as it was.", "A label such as I1 counts that element's sites, in the structure's order.", "The formation energy is relative to fcc Ca, α-Ga and solid I₂.", "Our list of phases has no other structure of this formula, so none was compared.", "The gap of a halide in r²SCAN+rVV10 is typically 25 to 35% too narrow, by our tests."], "structure": {"cell": {"a": 7.842, "b": 13.359, "c": 7.924, "beta": 108.66}, "sites": [["Ca", "4g", 0, 0.1671, 0], ["Ga", "4h", 0, 0.334, 0.5], ["I", "4i", 0.2298, 0, 0.2395], ["I", "8j", 0.2507, 0.1698, 0.76]], "relaxed_in": "r²SCAN+rVV10", "before_relaxation": {"source": "a calculated one from the Alexandria database", "space_group": "C2/m", "cell": {"a": 7.951, "b": 14.041, "c": 8.07, "beta": 108.23}, "sites": [["Ca", "4g", 0, 0.1634, 0], ["Ga", "4h", 0, 0.3402, 0.5], ["I", "4i", 0.2244, 0, 0.2314], ["I", "8j", 0.2478, 0.183, 0.7594]]}}, "values": {"formation_energy_eV_per_atom": -1.186, "energy_above_hull_meV_per_atom": 80, "cohesive_energy_eV_per_atom": 3.11, "band_gap_eV": 3.19, "gap_is_direct": false, "least_direct_gap_eV": 3.25, "density_g_per_cm3": 4.14, "volume_Å3_per_atom": 39.32, "magnetic_order": "none", "formation_energy_with_spin_orbit_eV_per_atom": -1.17, "band_gap_with_spin_orbit_eV": 3.09, "least_direct_gap_with_spin_orbit_eV": 3.16, "dimensions_of_bonding": 3, "is_polar": false, "nearest_neighbours_Å": {"Ca–I": 3.11, "Ga–I": 3.21}, "neighbours": {"Ca": "6 I (2 at 3.11, 2 at 3.13 and 2 at 3.14 Å) [CaI₆ octahedron]", "Ga": "6 I (2 at 3.21, 2 at 3.26 and 2 at 3.30 Å) [GaI₆ octahedron, angles 85 to 95°]", "I1": "2 Ca at 3.11 Å and 2 Ga at 3.30 Å", "I2": "2 Ca at 3.13 and 3.14 Å and 2 Ga at 3.21 and 3.26 Å"}, "lowest_mixture_of_other_formulas": [{"formula": "CaI2", "space_group": "P-3m1", "share_of_atoms": 0.45, "formation_energy_eV_per_atom": -1.849, "structure_is_from": "the Materials Project"}, {"formula": "CaGa2I6", "space_group": "R3", "share_of_atoms": 0.45, "formation_energy_eV_per_atom": -0.966, "structure_is_from": "OQMD"}, {"formula": "Ga", "share_of_atoms": 0.1}], "energy_above_that_mixture_meV_per_atom": 80}, "notes_on_the_results": {"notes": ["Through its 6 I, Ca shares edges with 3 Ca and 4 Ga, and corners with 4 Ga. Through its 6 I, Ga shares edges with 4 Ca and 3 Ga, and corners with 4 Ca.", "No moments survive from a start with parallel spins.", "The band gap is indirect, from the zone-boundary point k = (0, 0, 0.5) to a point near k = (0.35, 1, −0.34). The least direct gap lies at the zone-boundary point k = (0, 0, 0.5). Here k is in the reciprocal axes of the conventional cell."], "on_the_method": {"known_error": "On compounds with a large volume per atom in our tests, it missed measured formation enthalpies by 0.06 eV per atom and volumes by 1.7% on average. Its competing phases and elements may have used any of our builds. Put on one zero, their energies agreed within 0.13 meV per atom in nine of ten, but about one magnetic run in fifty ended in another state."}}, "run_times": {"relaxation_and_ground_state": ["The learned potential PET-MAD, first guess at the structure, which DFT may not use (10 atoms): 14 s on 4 vCPUs (AMD EPYC).", "Our DFT code, r²SCAN+rVV10 single point, 2 runs (10 atoms, 3×3×3 k-mesh): 16 s and 33 s (spin-polarised) on 4 vCPUs (Intel Xeon).", "Our DFT code, r²SCAN+rVV10 relaxation, 2 runs (10 atoms): 10 s (96 k-points, 2 steps) and 12 s (3×3×3 k-mesh, 6 steps) on 16 vCPUs (Intel Xeon).", "Our DFT code, r²SCAN+rVV10 single point with band energies (10 atoms, 3×3×3 k-mesh, bands at 82 k-points): 19 s on 16 vCPUs (Intel Xeon).", "Our DFT code, r²SCAN+rVV10 single point with band energies (10 atoms, 3×3×3 k-mesh, bands at 29 k-points): 27 s on 4 vCPUs (Intel Xeon).", "Our DFT code, r²SCAN+rVV10+SOC single point with band energies (10 atoms, 3×3×3 k-mesh, bands at 10 k-points): 21 s on 16 vCPUs (Intel Xeon).", "Together these used 23 vCPU-minutes."]}}